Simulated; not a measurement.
{"film": "amorphous In–Ga–Zn oxide (In:Ga:Zn = 1:4:1)", "defect": "an added water molecule", "series": "Water molecules in amorphous In–Ga–Zn oxide (In:Ga:Zn = 1:4:1), from site to site", "method": "Plane-wave PAW DFT in our DFT code, at the one k-point (¼, ¼, ¼) and at the film's own fixed lattice. r²SCAN found the structures, with the middle of a smooth cutoff at 330 eV in the searches and then at 540 eV. HSE06, DD-PBE0 and HISS are single points at those structures, at 510 eV. DD-PBE0 has 1/ε∞ = 0.294 of exact exchange, by the film's calculated ε∞, and HISS is a double range-separated hybrid. An even number of electrons was relaxed without spin, and then tested for a lower magnetic state in r²SCAN, but not in the hybrids. \"HSE06, relaxed\" is no single point, but has each structure converged again in HSE06. At each charge DFT relaxed starting structures about the site. Where a first round of those gave a form of the wanted sort, with an even number of electrons, a learned potential proposed more. The lowest form of that sort was taken, which needn't be the lowest in the cell. Where hops were searched, it then settled, step by step, into any lower minimum that it reaches with its charge kept, either over less than 0.2 eV or, if that minimum is no hop away, by a way no higher than its lowest hop. The film wasn't annealed about it. Only the neutral molecule was searched, whole or split into two hydroxyls. For those, each H in turn was also tried on every O within 6 Å of the chosen one, so they needn't be neighbours. The first starts lay within about 3.5 Å of the chosen O, and were followed wherever they relaxed to. No dispersion correction was added, which would lower a molecule's energy in the film. Its turning and rattling are treated as harmonic vibrations, which is crude in a wide void. A formation energy counts from the free molecule at rest. The edges are from a 2×2×2 mesh through Γ. Electrons that spread over more than a quarter of the atoms are the band's, and give no value. Atoms' charges and spins, lengths and harmonic wavenumbers are r²SCAN's, the last with all but the defect's own atoms held. A free energy adds the ideal gases, those atoms' modes and an O₂'s spin states, less the chosen O's three modes for each O of the film that those atoms include or replace, and no other change in the film's vibrations or edges. To see whether the glass itself had relaxed, each of r²SCAN's forms was undone and relaxed, which can miss a gain. A form one hop away wasn't, and may include one. It's the end of a hop that was recorded, and others may end lower. In, Ga and Zn count as bonded to O, F or N within 2.65, 2.35 and 2.5 Å, and to Cl within 0.35 more. Two anions are bonded within 2.1 Å, or 2.3 with Cl. A metal's count of O leaves out an added O₂. Its bond to O is broken or made if it passes that length by 0.15 Å on both sides. Coordinates are in Å from the middle of the defect's anions, or from the O that has most of a lone hole, as are a form's distances to the chosen site and to other forms. The film's change leaves out any atom that is added or taken out, with its bonds.", "film's_making": "The film is modelled by 8 cubic, periodic and stoichiometric cells of 174 atoms, with no surface and no hydrogen of their own. A learned potential cooled each from a melt, at 10 K/ps from 1,900 to 700 K, at no pressure. r²SCAN relaxed the cells to zero pressure, though a cube keeps a shear stress of about 1 GPa, and aged them: it put a vacancy (neutral, and +2) or a proton at each O, or a hydride beside each metal atom, relaxed, undid that and relaxed again, and kept any form that was over 0.04 eV lower with no O–O or metal–metal bond. A wider search can still find lower ones. A sputtered or ALD film isn't made so, and its structure may differ.", "known_errors": "At 30 sites of ten such defects in three compositions, r²SCAN's search was repeated with up to twice the starts and other random shakes. Of their 55 forms, 51 kept their energy within 0.05 eV. The other four differed by 0.3 to 0.5 eV (20 to 35% of r²SCAN's mean gap), two each way, so a search can miss a lower form. In cells four times as large, relaxed again in r²SCAN at the lower cutoff and with no new search, 55 formation energies moved by 0.13 eV, and 39 levels by 0.12 (root mean squares; both about 9% of that gap). Those of charged added O, of two holes and of two trapped electrons moved by up to 0.5. At the same structures, 16 r²SCAN levels differed in VASP by 0.04 eV, and 47 formation energies by 0.08 (root mean squares; 3 and 6% of that gap).", "lab_check": "No energy or level of this defect in an amorphous film was compared with a measurement, so those and their trends with composition are unchecked. In crystals, the enthalpies of making Zn(OH)₂, GaOOH and In(OH)₃ from their metals' oxides and water vapour were compared with measured ones, at 298 K and with r²SCAN's harmonic modes. HSE06's were 20% off (0.14 eV for each H₂O; a root mean square), within our bar of 0.2 eV, DD-PBE0's 19%, HISS's 18% and r²SCAN's 6%. HSE06's changes between metals were off by 97% of the measured changes (0.2 eV), which misses our bar of 50%, mostly as it binds GaOOH's water too weakly. The other hybrids' were about as far off, and r²SCAN's by 25%.", "cell": {"atoms": "In12 Ga48 Zn12 O102", "side_Å": 12.95, "film's_density_g/cm³": 5.53}, "site": "cell 3, site 74, an O that was chosen beside its cell's widest void", "cell's_gap_eV": {"r²SCAN": 1.98, "HSE06": 3.14, "DD-PBE0": 4.28, "HISS": 4.07, "HSE06, relaxed": 3.17}, "charges": [{"charge": "0", "starting_structures": "173", "it_is": "two hydroxyls", "its_anions": [{"atom": "O", "its_metals_(and_how_many_O_each_has)": "Zn at 2.01 Å (4 O), Zn at 2.08 Å (5 O), In at 2.17 Å (5 O)", "Bader_charge_e": -1.25}, {"atom": "O", "its_metals_(and_how_many_O_each_has)": "Ga at 1.98 Å (4 O), Ga at 1.98 Å (5 O)", "Bader_charge_e": -1.3}], "hydrogen": [{"nearest_O_Å": 0.982, "next_O_Å": 1.86, "between_those_O_Å": 2.83, "nearest_O's_metals": "Ga at 1.98 Å (4 O), Ga at 1.98 Å (5 O)", "other_H_Å": 7.878, "Bader_charge_e": 0.62}, {"nearest_O_Å": 0.975, "next_O_Å": 2.08, "between_those_O_Å": 3.03, "nearest_O's_metals": "Zn at 2.01 Å (4 O), Zn at 2.08 Å (5 O), In at 2.17 Å (5 O)", "other_H_Å": 7.878, "Bader_charge_e": 0.6}], "from_the_chosen_site_Å": 6.38, "film's_change": {"furthest_move": "O by 0.97 Å", "move_over_0.5_Å": "2 O", "bonds_broken": "1 In–O"}, "its_own_atoms'_wavenumbers_cm⁻¹": [3563, 3403, 1240, 949, 869, 667, 490, 435, 363, 357, 321, 231], "formation_energy_eV": {"r²SCAN": -0.49, "HSE06": -0.14, "DD-PBE0": -0.18, "HISS": -0.21, "HSE06, relaxed": -0.14}, "to_add_for_a_free_energy_eV": {"against": "0.01 bar of H₂O", "100 °C": 0.87}, "lowest_form_of_the_other_sort": {"it_is": "a whole molecule", "its_anions": [{"atom": "O", "its_metals_(and_how_many_O_each_has)": "Zn at 2.20 Å (5 O), In at 2.43 Å (6 O)", "Bader_charge_e": -1.25}], "hydrogen": [{"nearest_O_Å": 1.016, "next_O_Å": 1.54, "between_those_O_Å": 2.56, "nearest_O's_metals": "Zn at 2.20 Å (5 O), In at 2.43 Å (6 O)", "other_H_Å": 1.549, "Bader_charge_e": 0.63}, {"nearest_O_Å": 0.968, "next_O_Å": 2.16, "between_those_O_Å": 2.98, "nearest_O's_metals": "Zn at 2.20 Å (5 O), In at 2.43 Å (6 O)", "other_H_Å": 1.549, "Bader_charge_e": 0.6}], "from_the_chosen_site_Å": 2.8, "film's_change": {"furthest_move": "O by 0.39 Å"}, "atoms_within_3.5_Å_xyz": "O 0.00 0.00 0.00; H 0.53 0.02 -0.81; H 0.65 0.34 0.70; Zn -1.90 1.10 -0.11; In -0.27 -2.37 0.48; O 1.64 0.87 1.77; O -0.55 -2.21 -1.56; O 1.77 -1.91 1.01; O -1.00 2.23 -1.47; O -1.48 1.87 1.59; O -2.73 -0.62 -0.68; O -1.39 -1.53 2.04; O 2.02 1.90 -1.07; O 2.21 -0.96 -1.76; Ga -1.92 -1.10 -2.41; Ga 0.58 3.06 -1.06; Ga 2.17 -0.78 2.41; In 0.36 2.38 2.36; Ga 0.86 -1.88 -2.66; O -0.24 -0.53 -3.42", "its_own_atoms'_wavenumbers_cm⁻¹": [3698, 2718, 1658, 1118, 637, 577, 344, 296, 261], "formation_energy_eV": {"r²SCAN": -0.43, "HSE06": -0.03, "DD-PBE0": -0.05, "HISS": -0.05, "HSE06, relaxed": -0.03}, "to_add_for_a_free_energy_eV": {"against": "0.01 bar of H₂O", "100 °C": 0.85}}}], "two_hydroxyls_over_the_whole_molecule_eV": {"r²SCAN": -0.07, "HSE06": -0.12, "DD-PBE0": -0.14, "HISS": -0.17, "HSE06, relaxed": -0.11}, "note_on_the_runs": "A run of rough relaxations has up to four, with the time of all and the steps of the longest.", "run_times": ["rough r²SCAN relaxations of a search, in our DFT code, 47 runs (174 to 177 atoms): 84 to 3,143 s each on 4 vCPUs (AMD EPYC, Intel Xeon).", "relaxations with a learned potential, and not DFT (177 atoms): 6 s on one shared H100.", "r²SCAN relaxation and single point, in our DFT code, 3 runs (174 to 177 atoms): 247 to 794 s each on 8 vCPUs (AMD EPYC, Intel Xeon).", "single points in HSE06, DD-PBE0, HISS, with the search for lower states, in our DFT code, 2 runs (177 atoms): 41 to 43 s each on one H100.", "HSE06 relaxation and single point, in our DFT code, 2 runs (177 atoms): 25 to 26 s each on one H100.", "r²SCAN force constants by finite differences, in our DFT code, 3 runs (174 to 177 atoms): 244 to 2,028 s each on 8 vCPUs (Intel Xeon).", "the molecule H₂O in each method, with its modes, in our DFT code (3 atoms): 141 s on 8 vCPUs (AMD EPYC).", "single points in HSE06, DD-PBE0, HISS, with the search for lower states, in our DFT code (174 atoms): 748 s on 16 vCPUs (AMD EPYC).", "HSE06 relaxation and single point, in our DFT code (174 atoms): 477 s on 16 vCPUs (AMD EPYC).", "single points in r²SCAN, HSE06, DD-PBE0, HISS, with the search for lower states, in our DFT code (174 atoms): 3,505 s on 32 vCPUs (Intel Xeon).", "single points in HSE06, with the search for lower states, in our DFT code (174 atoms): 40 s on one H100."]}